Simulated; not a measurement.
{"formula": "CsGeNbS5", "space_group": "P-1", "property": "band gap", "method": {"name": "HSE06, without phonons or spin–orbit coupling, but for the values that name the coupling", "program": "dft", "known_error": "In our tests on 150 semiconductors to which it gave 1 to 4 eV, HSE06 missed the measured gap by 0.3 eV on average, and was up to about 1 eV too narrow in ionic ones."}, "values": {"band_gap_eV": 1.64, "gap_type": "direct", "valence_top_at": "Γ", "conduction_bottom_at": "Γ", "least_direct_gap_eV": 1.64, "band_gap_with_spin_orbit_eV": 1.63}, "structure": {"cell": {"a": 7.098, "b": 7.196, "c": 9.173, "alpha": 69.38, "beta": 77.68, "gamma": 73.93}, "sites": [["Cs", "2i", 0.089, 0.3675, 0.319], ["Ge", "2i", 0.4795, 0.7039, 0.3752], ["Nb", "2i", 0.2642, 0.9592, 0.9939], ["S", "2i", 0.0674, 0.7727, 0.9663], ["S", "2i", 0.1949, 0.8717, 0.29], ["S", "2i", 0.2801, 0.1331, 0.7043], ["S", "2i", 0.4289, 0.6153, 0.6404], ["S", "2i", 0.4261, 0.2467, 0.9972]], "relaxed_in": "r²SCAN+rVV10", "starting_structure": "a calculated one from the Open Quantum Materials Database"}, "ground_state": {"method": "r²SCAN+rVV10", "program": "dft", "energy_above_hull_meV_per_atom": 10, "band_gap_eV": 1.18, "magnetic_order": "none"}, "notes_on_the_results": {"notes": ["The gap with spin–orbit coupling is HSE06's, less the 0.01 eV that the coupling takes from the gap in r²SCAN on this structure."]}, "run_times": {"this_property": ["HSE06 single point with band energies (16 atoms, 48 k-points, bands at 6 k-points): 35 s on 32 vCPUs (Intel Xeon).", "r²SCAN single point (16 atoms, 24 k-points): 14 s on 4 vCPUs (Intel Xeon).", "r²SCAN single point (16 atoms, 112 k-points): 17 s on 16 vCPUs (Intel Xeon).", "r²SCAN single point with band energies, 2 runs (16 atoms, 24 k-points): 8 s (bands at 45 k-points) and 22 s (bands at 104 k-points) on 16 vCPUs (Intel Xeon).", "r²SCAN single point with band energies (16 atoms, 24 k-points, bands at 15 k-points): 19 s on 4 vCPUs (Intel Xeon).", "r²SCAN+SOC single point with band energies (16 atoms, 24 k-points, with a search for the band edges over many further k-points): 15 s on 16 vCPUs (Intel Xeon).", "Together these used 37 vCPU-minutes.", "Of these, the runs added for a study of the band edges with spin–orbit coupling (methods run: r²SCAN, r²SCAN+SOC) used 19 vCPU-minutes.", "A calculation may also rest on runs that weren't added for it."]}}